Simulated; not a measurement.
{"formula": "VRhIr", "space_group": "Cmcm", "property": "electric field gradients and quadrupole couplings", "method": {"name": "r²SCAN", "program": "dft", "known_error": "These runs use's own PAW data, which differ from the ground state's."}, "notes": ["The gradients are for atoms at rest. Vzz is the tensor's principal value of largest size. A coupling is the size of eQVzz/h, for the isotope's tabulated quadrupole moment Q (Stone, IAEA, INDC(NDS)-0833, 2021).", "Spin–orbit coupling is left out, which can move the gradients at and beside Ir. In our tests it moved some heavy elements' by next to nothing, and Bi's in Bi₂Se₃ by over half."], "caution": "Some of these results are doubtful; see the notes after them.", "values": {"sites": {"V": {"Vzz_1e21_V_per_m2": 0.84, "asymmetry": 0.57, "isotope": "51V", "quadrupole_coupling_size_MHz": 1.06, "highest_NQR_line_MHz": 0.219}, "Rh": {"Vzz_1e21_V_per_m2": 0.75, "asymmetry": 0.3}, "Ir": {"Vzz_1e21_V_per_m2": 7.64, "asymmetry": 0.93, "Vzz_axis": "along a", "isotope": "191Ir", "quadrupole_coupling_size_MHz": 151, "highest_NQR_line_MHz": 85.6}}}, "structure": {"cell": {"a": 3.697, "b": 11.574, "c": 3.822}, "sites": [["V", "4c", 0, 0.0897, 0.25], ["Rh", "4c", 0, 0.7487, 0.25], ["Ir", "4c", 0, 0.4186, 0.25]], "relaxed_in": "r²SCAN", "starting_structure": "a calculated one from the Alexandria database"}, "ground_state": {"method": "r²SCAN", "program": "dft", "energy_above_hull_meV_per_atom": 65, "magnetic_order": "none"}, "notes_on_the_results": {"notes": ["By Löwdin's projections in the DFT code, Ir's d orbitals hold 7.91 electrons, and dxy + dx²−y² − (dxz + dyz)/2 − dz² is −0.06, with z along the axis of Vzz. These counts move charge from anions to cations, so they compare only between sites with like neighbours, and to about 0.03 electron. A positive imbalance makes Vzz more positive, but uneven p orbitals, which aren't counted, often outweigh it.", "The gradient at Ir is less sure than the known error says.", "At V and Rh, a coarser mesh of k-points may change the gradient by up to a quarter, or by 0.04 × 10²¹ V/m² where it is small.", "Where the asymmetry is near 1, Vzz's sign and axis say little."]}, "run_times": {"this_property": ["r²SCAN single point with electric field gradients (6 atoms, 4,800 k-points): 79 s on 4 vCPUs (Intel Xeon).", "r²SCAN single point with electric field gradients on a coarser k-mesh as a check (6 atoms, 2,304 k-points): 54 s on 4 vCPUs (Intel Xeon).", "r²SCAN single point (6 atoms, 1,080 k-points): 18 s on 4 vCPUs (AMD EPYC).", "Together these used 10 vCPU-minutes."]}}